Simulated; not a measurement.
{"material": "amorphous Si₈₁Al₁₉ oxide", "nominal_atomic_percent": {"Al": 6.54, "O": 65.58, "Si": 27.88}, "how_its_cells_were_made": "The learned potential PET-MAD-S 1.6 cooled 6 melts of about 99 atoms (starting temperature 3800 to 4400 K) at 83 to 97 K/ps, with its pressure corrected to DFT's, to 45% of their starting temperature, and then to 300 K in a few ps. VASP, in r²SCAN+rVV10 without spin, then relaxed each glass's atoms and volume at 0 K. Springs kept the hot anions from pairing. So fast a quench leaves more disorder than a real glass has, and the composition may really crystallise or unmix.", "cell": "Number 3 of 6. One cell's values scatter about the glass's.", "atoms_in_the_cell": {"Al": 8, "O": 68, "Si": 28}, "structure": {"method": "A learned potential's quench, last relaxed in r²SCAN+rVV10 by our DFT code.", "cubic_cell_side_angstrom": 11.456, "positions_angstrom": {"Al": [[9.62, 3.31, 8.39], [3.28, 3.91, 9.82], [6.04, 6.66, 1.67], [10.42, 6.11, 9.62], [11.12, 1.58, 4.27], [6.02, 1.21, 6.39], [4.99, 9.81, 7.08], [0.74, 6.01, 2.8]], "O": [[3.88, 1.89, 3.11], [0.57, 1.0, 11.15], [7.57, 1.27, 5.66], [5.71, 6.06, 10.29], [3.68, 1.28, 9.54], [11.23, 3.32, 0.63], [2.57, 11.45, 2.0], [2.67, 8.9, 1.51], [7.21, 3.78, 10.26], [9.9, 5.01, 8.05], [1.57, 8.56, 5.87], [8.4, 7.62, 4.99], [1.26, 1.48, 3.73], [2.08, 2.45, 1.35], [4.12, 8.44, 6.59], [6.28, 2.81, 2.73], [9.98, 5.43, 11.17], [1.77, 3.24, 10.31], [9.34, 8.96, 0.37], [2.71, 3.62, 5.65], [10.62, 9.16, 5.05], [7.58, 1.16, 10.92], [0.62, 5.79, 9.31], [5.0, 2.55, 6.12], [5.13, 11.09, 5.81], [4.01, 9.91, 3.6], [3.62, 3.78, 8.14], [0.58, 4.88, 6.46], [4.64, 3.75, 10.91], [1.44, 4.95, 3.93], [9.49, 2.69, 9.95], [8.13, 4.52, 3.21], [0.52, 7.48, 3.59], [3.13, 5.87, 10.11], [8.93, 9.0, 7.12], [7.21, 10.44, 0.95], [1.3, 0.09, 8.77], [8.37, 3.06, 1.02], [2.19, 10.36, 10.84], [6.92, 7.8, 0.72], [10.05, 7.77, 9.54], [5.6, 11.02, 10.39], [10.48, 7.04, 6.55], [6.41, 9.3, 4.52], [2.75, 1.49, 7.06], [6.43, 6.95, 3.31], [2.78, 6.24, 5.91], [5.94, 0.28, 3.47], [2.28, 7.54, 8.19], [8.77, 0.04, 7.57], [1.51, 7.85, 10.73], [8.49, 9.87, 9.56], [4.42, 6.48, 1.05], [9.76, 4.97, 5.19], [6.54, 4.91, 1.09], [5.48, 1.01, 1.05], [1.35, 9.91, 3.66], [10.21, 0.62, 5.33], [6.02, 1.06, 8.16], [10.18, 2.85, 3.67], [4.0, 8.31, 10.69], [11.04, 10.16, 10.23], [8.25, 8.83, 2.72], [6.55, 9.82, 7.79], [10.49, 5.18, 2.5], [3.96, 10.81, 8.23], [0.9, 5.74, 1.08], [9.55, 2.47, 6.97]], "Si": [[11.0, 4.9, 0.84], [0.85, 11.12, 10.3], [9.01, 1.06, 6.33], [1.89, 4.97, 5.45], [5.35, 10.49, 4.28], [6.51, 0.16, 0.14], [4.35, 6.73, 10.93], [2.65, 10.01, 2.7], [9.76, 9.15, 10.27], [2.6, 8.89, 11.35], [2.71, 7.69, 6.63], [8.21, 2.64, 10.9], [2.4, 1.49, 2.59], [7.35, 8.13, 3.88], [9.59, 8.24, 5.9], [8.12, 10.07, 8.0], [1.82, 6.78, 9.54], [3.59, 2.92, 6.78], [1.07, 2.5, 0.09], [5.35, 1.5, 2.59], [5.98, 4.58, 10.93], [5.02, 0.38, 9.16], [9.67, 4.34, 3.7], [7.92, 8.98, 1.14], [0.65, 8.75, 4.55], [10.55, 5.45, 6.51], [7.35, 3.77, 2.04], [2.75, 0.59, 8.36]]}}, "density": {"method": "The volume that VASP's r²SCAN+rVV10 gave after the learned potential's quench.", "known_error": "It was 4% from the measured density (root mean square) in 45 oxide glasses and dense films.", "g_per_cm3": 2.31}, "thermal_conductivity": {"method": "Calculated by the harmonic theory of Allen and Feldman, in r²SCAN+rVV10 without spin, by our plane-wave PAW DFT code. That relaxed the cell's atoms again at its volume, to 0.003 eV/Å, and found its force constants by perturbation theory, at 500 eV and Γ. They were interpolated to 4×4×4 wavevectors, with the long-ranged forces of the Born charges. A mode's diffusivity sums its couplings to the others by the heat flux, and we gave that sum's delta function a Gaussian's standard deviation of 1.4 meV, which is four spacings of the lower half of the modes. The modes have Bose–Einstein statistics, and the structure is frozen at every temperature. Anharmonicity, the long free paths of sound waves, any electrons' heat and a film's interfaces are left out.", "known_error": "It usually reads low, and it failed its check on films. For about 55 bulk oxide glasses at room temperature, it gave a median 0.8 of the measured value, and 0.65 to 1.1 for eight in ten. About a quarter of those were measured as diffusivities, which we multiplied by our own heat capacities. For 19 oxide and nitride films the median was 0.8 too, but that range was 0.5 to 1.6, and it predicted the changes between one laboratory's films no better than assuming none. In–Zn and In–Ga–Zn oxides read 0.45 to 0.75, and no oxide of Hf or Zr could be checked. Other temperatures are nearly unchecked, and the cold values can be much lower still, as Si₃N₄'s was at 100 K.", "at_300_k_w_per_m_k": 0.87, "along_x_y_and_z_at_300_k_w_per_m_k": [0.847, 0.887, 0.876], "by_temperature_w_per_m_k": {"100 K": 0.434, "150 K": 0.602, "200 K": 0.72, "250 K": 0.805, "300 K": 0.87, "400 K": 0.959, "500 K": 1.02, "600 K": 1.05}}, "dielectric_response": {"method": "Perturbation theory in r²SCAN+rVV10 by our DFT code, on a shifted 2×2×2 mesh, with the ions' part from the harmonic modes at Γ. One soft mode can dominate that part in a cell.", "known_error": "These weren't themselves checked against measurements. In 356 oxide cells both constants were a median 2% above those of a method in VASP, whose static constant erred by about 25% against measured oxides. That one was 1.6 to 1.8 times too high for five of nine films with much La or Zr, and only 0.4 to 0.6 of the four highest measured constants, those of Nb₂O₅, SrTa₂O₆, LaLuO₃ and a bismuth borate.", "electronic_dielectric_constant": 2.22, "static_dielectric_constant": 4.23, "mean_born_charges_e": {"Al": 2.61, "O": -1.61, "Si": 3.17}}, "run_times": ["r²SCAN+rVV10 relaxation, perturbation theory with a field and Allen–Feldman sums in our DFT code (104 atoms): 479 s on 16 vCPUs (AMD EPYC)."]}